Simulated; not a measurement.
{"formula": "CuZn2GeSe4", "space_group": "I-42m", "property": "plasma frequency and Fermi velocity", "method": {"name": "r²SCAN", "program": "The DFT code and BoltzTraP2 26.3.1", "known_error": "In our tests on 28 metals, its plasma frequencies missed the measured ones by 13% in the median and were mostly too high, most of all in the magnets Fe and FeSn, at 1.7 and 2.6 times the measured."}, "notes": ["BoltzTraP2 interpolated the bands from 105 irreducible k-points. The sums over the Fermi surface are at 300 K, without spin–orbit coupling. The plasma frequency is Drude's, unscreened. All electrons are taken to have one mean free path λ, which isn't calculated. Correlations that make electrons heavier are left out."], "values": {"plasma_frequency_eV": 2.03, "rms_fermi_velocity_1e5_m_per_s": 2.75, "resistivity_times_mean_free_path_1e-16_ohm_m2": 36.3, "lowest_plasma_frequency_eV": 1.08, "highest_plasma_frequency_eV": 2.36, "resistivity_times_mean_free_path_along_best_axis_1e-16_ohm_m2": 27.3, "resistivity_times_mean_free_path_along_worst_axis_1e-16_ohm_m2": 108}, "structure": {"cell": {"a": 5.717, "c": 11.38}, "sites": [["Cu", "2a", 0, 0, 0], ["Zn", "4d", 0, 0.5, 0.25], ["Ge", "2b", 0, 0, 0.5], ["Se", "8i", 0.2365, 0.2365, 0.1264]], "relaxed_in": "r²SCAN", "starting_structure": "a calculated one from the Alexandria database"}, "ground_state": {"method": "r²SCAN", "program": "dft", "energy_above_hull_meV_per_atom": 98, "magnetic_order": "none"}, "notes_on_the_results": {"notes": ["The plasma frequency is 2.36 eV in the ab plane and 1.08 along c, with a root mean square of 2.03. On their own k-mesh, these sums have 0.48 states per eV and atom at the Fermi level.", "The resistivity times λ is 27.3 × 10⁻¹⁶ Ω m² in the ab plane and 108 along c, with a harmonic mean of 36.3."]}, "run_times": {"this_property": ["r²SCAN single point with band energies, 2 runs (8 atoms, 245 k-points): 20 s (bands at 46 k-points) and 35 s (bands at 105 k-points) on 4 vCPUs (AMD EPYC).", "r²SCAN single point with band energies (8 atoms, 245 k-points, bands at 320 k-points): 26 s on 16 vCPUs (AMD EPYC).", "BoltzTraP2, band interpolation and Boltzmann transport, 2 runs (8 atoms, 1 band): 2 s (46 irreducible k-points) and 2 s (105 irreducible k-points) on 4 vCPUs (Intel Xeon).", "Together these used 11 vCPU-minutes."]}}